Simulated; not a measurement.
{"formula": "CuWO3F2", "space_group": "P2_1/m", "property": "dielectric response", "method": {"name": "PBEsol+U (U = 7 eV on Cu and 6.2 eV on W) perturbation theory, at 0 K, in its magnetic order", "program": "dft", "known_error": "In our tests of PBEsol on magnetic insulators, nearly all with a U, the electronic permittivity was typically 17% above the measured one (17 crystals, whose mean errors ran from 5 to 40%), and the static one typically 15% off, mostly too high, and at worst by about 43% (19, many measured at room temperature)."}, "notes": ["The indices and the reflectance, at normal incidence, hold well below the gap and above the vibrations, and the polarisability is by Clausius and Mossotti's relation. A single permittivity is a mean over directions, and the single index and the reflectance follow from the mean electronic permittivity. The principal indices are listed lowest first, and the birefringence is their spread.", "Tensors have x along a and y in the plane of a and b, and a Born tensor is that of the atom at its site's listed position, with a row for each direction of the field. An element's sites are numbered in the structure's order.", "The listed frequencies are harmonic, at Γ and transverse, with each degenerate set given once. Stability away from Γ wasn't calculated.", "The values leave out spin–orbit coupling.", "The remaining notes are on the crystal's structure and ground state.", "r²SCAN can choose the wrong magnetic order, or give one to a crystal that really has none."], "caution": "The crystal's structure or ground state is in some doubt; see the notes after the results.", "values": {"static_permittivity": 13.9, "electronic_permittivity": 3.98, "ionic_permittivity": 9.9, "refractive_index": 1.99, "principal_refractive_indices": [1.885, 1.978, 2.112], "birefringence": 0.226, "reflectance_below_the_gap": 0.11, "electronic_polarisability_Å3_per_formula_unit": 10.7, "static_permittivity_tensor": [[22.5, 0, 0.52], [0, 11.1, 0], [0.52, 0, 7.96]], "electronic_permittivity_tensor": [[4.42, 0, -0.18], [0, 3.91, 0], [-0.18, 0, 3.59]], "born_charges_e": [{"site": "Cu", "mean": 2.5, "tensor": [[2.05, 0.12, -0.2], [0.45, 2.77, 0.77], [-0.39, -0.03, 2.67]]}, {"site": "W", "mean": 6.77, "tensor": [[9.14, 0, -0.25], [0, 6.02, 0], [0.06, 0, 5.17]]}, {"site": "O1", "mean": -2.88, "tensor": [[-6.8, 0, 0.02], [0, -0.81, 0], [0, 0, -1.03]]}, {"site": "O2", "mean": -1.76, "tensor": [[-0.94, 0.08, 0.06], [-0.03, -2.52, -1.54], [0, -1.19, -1.8]]}, {"site": "F", "mean": -1.44, "tensor": [[-1.25, -0.14, 0.16], [-0.19, -1.46, 0.79], [0.17, 0.96, -1.6]]}], "infrared_active_frequencies_cm-1": [72, 99, 121, 156, 172, 209, 219, 260, 277, 282, 305, 319, 320, 348, 372, 385, 426, 453, 635, 903, 1005], "permittivity_that_each_adds": [0.37, 0.43, 0.08, 2.73, 0.13, 1.11, 0.3, 0.13, 1.66, 0.06, 0.53, 0.06, 0.02, 0.1, 0.33, 0.02, 0.12, 0.3, 1.09, 0.26, 0.1], "other_optical_frequencies_cm-1": [50, 59, 120, 143, 197, 218, 251, 266, 284, 291, 346, 362, 377, 441, 444, 634, 983, 990], "highest_polar_longitudinal_frequency_cm-1": 1050}, "structure": {"cell": {"a": 3.69, "b": 9.606, "c": 5.219, "beta": 106.03}, "sites": [["Cu", "2a", 0, 0, 0], ["W", "2e", 0.2136, 0.25, 0.5305], ["O", "2e", 0.7441, 0.25, 0.6144], ["O", "4f", 0.1244, 0.1094, 0.3081], ["F", "4f", 0.3414, 0.1105, 0.8558]], "relaxed_in": "r²SCAN", "starting_structure": "a calculated one from the Materials Project"}, "ground_state": {"method": "r²SCAN", "program": "dft", "energy_above_hull_meV_per_atom": 0, "magnetic_order": "antiferromagnetic"}, "notes_on_the_results": {"notes": ["Perturbation theory here doesn't take r²SCAN with spin, so the crystal was relaxed again in PBEsol+U, with a U of 7 eV on Cu and 6.2 eV on W. These results are for that crystal, and the structure that is given is the one from which it began. The new cell is 0.9% larger, and its gap on the k-mesh is 2.29 eV.", "Of the 9.90 that the ions add to the mean permittivity, 2.73 comes from the vibration at 156 cm⁻¹ (kinetic energy 51% Cu, 27% F and 17% W), 1.66 from that at 277 cm⁻¹ (63% O and 24% Cu) and 1.11 from that at 209 cm⁻¹ (57% F, 23% O and 14% Cu). The lowest vibration that adds 0.1 or more is at 72 cm⁻¹ (70% Cu, 18% O and 11% F), and adds 0.37. The polar vibrations' mean frequency, weighted by what each adds and taken over inverse squares, is 180 cm⁻¹.", "The lowest optical vibration's kinetic energy is 43% O, 31% W and 27% F, and the highest one's 94% O.", "The structure's symmetry forbids piezoelectricity.", "The remaining notes are on the crystal's structure and ground state.", "Without a U, the gap in r²SCAN of a compound with moments on an open d shell can be several times too narrow."]}, "run_times": {"this_property": ["PBEsol+U single point, 2 runs (28 atoms, 24 k-points, spin-polarised): 45 to 51 s each on 4 vCPUs (Intel Xeon).", "PBEsol+U single point (28 atoms, 108 k-points, spin-polarised): 46 s on 16 vCPUs (Intel Xeon).", "PBEsol+U search for the lowest filling of the orbitals (28 atoms, 8 k-points, spin-polarised, light settings): 36 s on 4 vCPUs (Intel Xeon).", "PBEsol+U relaxation (28 atoms, 24 k-points, spin-polarised, 6 steps): 59 s on 16 vCPUs (Intel Xeon).", "PBEsol+U single point with band energies, 2 runs (28 atoms, 108 k-points, spin-polarised): 61 s (bands at 88 k-points) and 62 s (bands at 40 k-points) on 16 vCPUs (Intel Xeon).", "PBEsol+U DFPT Γ-point phonons, permittivity and Born charges with their ground state (28 atoms, 40 k-points, 160-point k-mesh for the field's response in a reduced basis, spin-polarised): 36 min on 16 vCPUs (AMD EPYC).", "Together these used 11 vCPU-hours."]}}